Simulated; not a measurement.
{"formula": "Fe7Co2", "space_group": "P-3m1", "property": "pair of antisites", "of": {"defect": "Co and Fe on each other's sites", "charge": 0}, "method": {"name": "r²SCAN supercell, relaxed in a fixed cell", "program": "dft", "known_error": "It wasn't checked against measurement; in our tests larger cells changed it by up to 0.52 eV, and may change it by more where the two atoms aren't neighbours or leave their sites."}, "notes": ["Two nearby atoms of unlike elements, from among Co and Fe, were exchanged in a ferromagnetic supercell of 81 atoms that repeats every 10.2 Å, and all atoms were relaxed in the fixed cell.", "An element's sites are numbered in the order in which the structure lists them.", "The remaining notes are on the crystal's structure and ground state.", "r²SCAN puts the magnetic metals Cr, Fe and Co too low in energy beside many of their compounds, so one that has been made can seem unstable, most of all where that element is among its competing phases.", "r²SCAN can give a metal moments that are too large, or that the real one lacks, and can choose the wrong order."], "structure": {"cell": {"a": 4.012, "c": 7.4}, "sites": [["Fe", "1a", 0, 0, 0], ["Fe", "2c", 0, 0, 0.3305], ["Fe", "2d", "1/3", "2/3", 0.1106], ["Fe", "2d", "1/3", "2/3", 0.4495], ["Co", "2d", "1/3", "2/3", 0.778]], "relaxed_in": "r²SCAN", "starting_structure": "a calculated one from the Open Quantum Materials Database"}, "values": {"energy_to_exchange_two_nearby_atoms_eV": -0.14}, "ground_state": {"method": "r²SCAN", "program": "dft", "energy_above_hull_meV_per_atom": 11, "magnetic_order": "ferromagnetic"}, "notes_on_the_results": {"notes": ["The cheapest pair is Co–Fe1 (2.84 Å), whose exchange takes −0.14 eV. Since that is below zero, the crystal is lower with some atoms exchanged than in this order.", "The mean distance to the atoms that were nearest to each site goes from 2.45 to 2.47 Å with Fe on Co's site (8 Fe) and from 2.45 to 2.45 Å with Co on Fe1's site (8 Fe).", "The exchanged atoms' moments: Fe +2.8 μB, against +2.6 on its own site; Co +1.9 μB, against +1.9 on its own site. Each is counted in a sphere whose size follows the atom's shortest bond, so part of a change can come from that. It changes the crystal's net moment by +0.24 μB.", "A learned potential (PET-OMat) gave DFT its first guesses, and found no other low minimum by pushing the atoms around this pair, leaving aside any in which it goes back. Also relaxed: Co–Fe4 (2.43 Å), 0.04 eV higher; Co–Fe2 (2.45 Å), 0.29 eV higher; Co–Fe3 (2.46 Å), 0.36 eV higher. Part of that comparison is only on the relaxation's coarser k-points."]}, "run_times": {"this_property": ["The learned potential PET-OMat, relaxations of a supercell with an antisite pair (81 atoms, 4 defect positions): 20 s on 16 vCPUs (AMD EPYC).", "r²SCAN relaxation in a fixed cell, 3 runs (81 atoms, 3×3×3 k-mesh, spin-polarised, 4 steps): 2.1 to 4.8 min each on 16 vCPUs, summing to 9.2 min.", "r²SCAN relaxation in a fixed cell, 2 runs (81 atoms, 3×3×3 k-mesh, spin-polarised): 8 s (4 steps) and 8 s (3 steps) on one H100 GPU.", "r²SCAN single point, 8 runs (spin-polarised): from 11 s (9 atoms, 243 k-points) to 13 min (81 atoms, 3×3×3 k-mesh) on 4 vCPUs, summing to 69 min.", "r²SCAN single point, 2 runs (81 atoms, spin-polarised): 3.5 min (175 k-points) and 6.2 min (3×3×3 k-mesh) on 16 vCPUs.", "r²SCAN single point, 2 runs (spin-polarised): 7 s (9 atoms, 1,575 k-points) and 23 s (81 atoms, 175 k-points) on one H100 GPU.", "Together these used 9.8 vCPU-hours and 46 s of an H100.", "Its runs, timed or not, include those on the perfect crystal."]}}